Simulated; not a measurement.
{"formula": "Hf3ZrO8", "space_group": "I-42m", "property": "point defect", "of": {"defect": "Cl on O's site", "site": ["O", "8i", 0.2498, 0.2498, 0.3478]}, "method": {"name": "r²SCAN supercell at one k-point, searched from several starting structures in PBEsol, corrected for its size, and set against HSE06's band edges", "program": "VASP 6.6.1, with our DFT code for the band edges and the permittivity, and pydefect 0.10.1 for the correction", "known_error": "Twenty donors' levels were 0.15 eV from measured ones on average, but the seven deeper than 0.1 eV were 0.4 off and the worst 1.4; formation energies were 0.5 eV off for Schottky and Frenkel pairs, nearly all in halides, and a like calculation of neutral oxygen vacancies was 0.8 eV off."}, "notes": ["Only the nearest neighbours are listed, so longer bonds may be left out. An element's sites are numbered in the order in which the structure lists them.", "The remaining notes are on the crystal's structure and ground state.", "The gap in r²SCAN is typically 20 to 30% too narrow, by our tests."], "caution": "Some of these results are doubtful; see the notes after them.", "values": {"stable_charges": null, "transition_levels": null, "formation_energy_with_fermi_level_at_valence_band_top_eV": null, "formation_energy_with_fermi_level_in_mid_gap_eV": null}, "structure": {"cell": {"a": 5.067, "c": 10.419}, "sites": [["Hf", "2a", 0, 0, 0], ["Hf", "4d", 0, 0.5, 0.25], ["Zr", "2b", 0, 0, 0.5], ["O", "8i", 0.2487, 0.2487, 0.0985], ["O", "8i", 0.2498, 0.2498, 0.3478]], "relaxed_in": "r²SCAN", "starting_structure": "an ordered model of a disordered alloy, made by putting other elements into a structure from the Materials Project or the Crystallography Open Database and relaxing it with the learned potential PET-OMat"}, "ground_state": {"method": "r²SCAN", "program": "our DFT code", "energy_above_hull_meV_per_atom": 43, "magnetic_order": "none"}, "notes_on_the_results": {"notes": ["Charges from +1 to −1 were calculated, in a supercell of 60 atoms whose images lie 9.6 Å apart. There, at one mean-value k-point, away from Γ, VASP relaxed 35 defect structures with PBEsol, and then, with r²SCAN, the best at each charge that the defect held. A relaxation stops, often at its first step in the second functional, once it is predicted to gain under 4 meV more in the first or 8 meV in the second, and that gain is counted. One that runs out of steps may have up to 50 meV left. The size correction (after Kumagai and Oba) uses a static permittivity of 17 to 129 by axis. Each of two sites of O had its own search through the charges. The numbers here are for the site O2, on which the defect costs least in PBEsol at a charge of +1.", "The band edges are HSE06's, by our DFT code, 6.2 eV apart. Aligned by the mean electrostatic potential, HSE06's valence-band top lies 0.68 eV below r²SCAN's, and its conduction-band bottom 0.45 eV above r²SCAN's, whose gap is 5.02 eV with the supercell's settings. These values leave out spin–orbit coupling, which hardly changes the ground state's gap. Unless it is said below, a deep level stays put while those edges move, so its depth changes by that edge's shift.", "The defect's levels aren't settled, since at a charge of −1 the whole cell rearranged. Started from the same rearrangement, the perfect supercell gains nothing that matters in PBEsol, so the rearrangement is the defect's own, and reaches too far for this cell.", "The study goes on without counting those runs of the defect, so none of the numbers below is settled. As the Fermi level rises through the gap, the defect's charge goes from +1 to −1. (+1/−1) lies 5.24 eV above the valence-band top and 0.92 eV below the conduction-band bottom. It takes more than one electron at once (negative U), and there the charge 0 lies 0.15 eV higher. A missing state could only deepen the donor level.", "At a charge of +1, it has 3 Hf at 2.41 to 2.61 Å, 6 O at 2.61 to 2.71 Å and 1 Zr at 2.63 Å, where O had 3 Hf at 2.06 to 2.39 Å, 1 Zr at 2.39 Å and 6 O at 2.60 Å. At a charge of −1, it has 3 Hf at 2.40 to 2.76 Å, 6 O at 2.55 to 2.83 Å and 1 Zr at 2.56 Å, where O had 3 Hf at 2.06 to 2.39 Å, 1 Zr at 2.39 Å and 6 O at 2.60 Å, and lies 0.3 Å off the site.", "Formation energy, not settled: 1.52 eV with the Fermi level in mid-gap (−1.55 eV at the valence-band top and 2.76 eV at the conduction-band bottom), under the conditions of growth that favour the defect most, with chemical potentials, counted from the elements at 0 K, of −2.32 eV for Cl and −4.99 eV for O, in equilibrium with solid HfO₂ from the Materials Project and solid ZrCl₂ from the Materials Project. Where the energy is below zero, the defect would form until it had moved the Fermi level. These energies put the crystal 43 meV per atom above its competing phases of other formulas, so it is taken as level with them, which narrows the chemical potentials' range or fixes them.", "At a charge of −1 the defect can capture a hole from the valence-band top, which frees 5.08 eV. Its luminescence isn't settled, since its levels aren't, so these numbers are only for information. The atoms then move, by 3.3 amu^½ Å in mass-weighted distance, and give 0.85 eV to phonons, so the emission peaks at 4.23 eV. Of that relaxation, 0.27 eV is the correction for the cell's size, mostly for the ions' polarisation beyond it. The motion and its forces are only those within the cell. By the forces that set off that motion, the phonons' mean energy is 54 meV, and so the Huang–Rhys factor is 16. That makes the band 0.51 eV wide at half its height in the cold, and 0.57 eV at 300 K. The two states' parabolas cross 5.2 eV up, which is the classical barrier to capture without light. Any error in HSE06's gap passes into these energies. This capture is at the level (0/−1), 5.08 eV above the valence-band top and 1.07 eV below the conduction-band bottom. That isn't among the levels above, since the state at a charge of 0 misses being stable by 0.15 eV where it comes nearest. In that state, with one unpaired electron and 49% of the atoms' spin on one Zr, it has 3 Hf at 2.41 to 2.76 Å, 6 O at 2.55 to 2.82 Å and 1 Zr at 2.56 Å, where O had 3 Hf at 2.06 to 2.39 Å, 1 Zr at 2.39 Å and 6 O at 2.60 Å, and lies 0.3 Å off the site.", "At a charge of −1 at least one starting structure didn't settle, or rearranged the whole cell, and is left out. Not every starting structure settled in the search for a distortion that traps an electron at a charge of +1, so a lower state at a charge of 0 may have been missed.", "The levels on the other site are only for information, and are from r²SCAN's energies, counted from HSE06's valence-band top. On O1 it costs 0.07 eV more in mid-gap, and has (+1/0) at 5.10 eV; (0/−3) at 5.13 eV, though that isn't settled. On O1 the levels aren't settled, since at a charge of −2 the whole cell rearranged. Started from the same rearrangement, the perfect supercell gains nothing that matters in PBEsol, so the rearrangement is the defect's own, and reaches too far for this cell. So a lower state on another site may have been missed.", "These further numbers aren't settled. Another state at a charge of −1 isn't counted, since the whole cell rearranged. If it is counted, then by r²SCAN's own states, at +1, 0 and −1, (+1/−1) lies 1.14 eV below the conduction-band bottom. At a charge of 0 the search for a trapped electron found one that is bound by 1.07 eV, but without the electron that structure relaxes in PBEsol to 0.11 eV below the counted one at +1. The distortion that traps the electron costs 0.89 eV, so that its light would peak at 4.20 eV."]}, "run_times": {"this_property": ["Our DFT code, HSE06 single point with band energies (12 atoms, 75 k-points, bands at 6 k-points): 74 s on 16 vCPUs (AMD EPYC).", "Our DFT code, r²SCAN single point with band energies (12 atoms, 147 k-points, bands at 4 k-points): 9 s on 4 vCPUs (AMD EPYC).", "Our DFT code, r²SCAN DFPT Γ-point phonons, permittivity and Born charges with their ground state (12 atoms, 75 k-points, further k-points of its own for the field's response): 20 s on 16 vCPUs (AMD EPYC).", "pydefect, finite-size charge corrections, 43 runs: 2 to 4 s each on 4 vCPUs, summing to 1.7 min.", "Its runs, timed or not, include those on the perfect crystal, and any on an element, but not those behind its hull of competing phases."]}}